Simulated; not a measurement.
{"fragment": "NiCp(NO)", "formula": "NiC5H5NO", "covered_by": "H*, 9 in the cell, or 7.8 a nm²", "abbreviations": {"Cp": "cyclopentadienyl, C5H5"}, "face": "NiSi₂(111)", "about": "Part of a network of reactions for the thermal atomic layer deposition of NiSi2 on itself. The slab was cut from the crystal at rev-vdW-DF2's lattice (a = 5.437 Å), and is 10.9 Å thick, with its lowest 50% of atoms held and Si outermost. In rev-vdW-DF2 it had the lowest surface energy of 18 endings of 9 low-index faces that aren't polar, each in its smallest cell, at chemical potentials midway between those of the film's equilibria with its two neighbouring solids. In rev-vdW-DF2's tests of this slab with Cl, CO and an adatom, a finer k-mesh than the energies' moved an energy of adsorption by up to 0.02 eV (2.5%), a wider cell (where the site was the same) by 0.009 eV (1.1%), and more held layers by 0.01 eV (1.2%), where the percentages are of those energies' mean size.", "method": "Plane-wave PAW DFT in our DFT code. rev-vdW-DF2 made the structures and vibrations, from starts that learned potentials proposed, and r²SCAN+rVV10, optB88-vdW and RPBE are single points on those structures. optB88-vdW is close kin to rev-vdW-DF2, so their agreement shows little. RPBE has no dispersion, so it binds large fragments too weakly, to the slab and to each other. A star marks what is adsorbed. Energies are electronic, with no zero-point energy unless they say so. PET-MAD ran with D3 dispersion. The slab is Ni36Si72, with its lowest 54 atoms held, in a cell of 1.15 nm² by 30 Å, with a dipole correction. Its k-mesh is 2×2 shifted for structures and 3×3 shifted for energies, which are extrapolated from a Gaussian smearing of 0.2 eV. Each energy had a search for lower electronic states. rev-vdW-DF2's also tested for a magnet, and the other methods have spin only where it found one. In a bond or a structure the slab's atoms are marked (s) and the layer's (l), and z is from the slab's highest atom under the layer alone. Atoms count as bonded within 1.22 times the sum of their covalent radii plus 0.1 Å, and hollows of different stacking aren't told apart. Wavenumbers are with the slab held still, so by the reduced mass the stretch of a bond to one of its atoms is too low, by up to about half where that atom is much the lighter. The layer is held still too, so the stretch of a heavy atom's bond to one of its light atoms can be several times too low. The layer's copies are spectators, and whatever the equation names is added to them. Every structure has that same count, which stay whole on the slab but are arranged anew, and its energy is taken against the layer alone, as its own search arranged it, which needn't be the lowest way. What is added can squeeze the spectators into the rest of a small cell, which can cost more than on a wide face at this coverage. Only a metal atom that is added, bare or in a complex, may bond to spectators, and not if one of its ligands is their like. Any other bond to one counts as another species, and so as another step. Whether such a layer would form, or last at a process's temperature, isn't tested here.", "the_layer_alone_in_rev-vdW-DF2": {"copies_by_their_bonds": {"H to 1 Si": 9}}, "known_errors": ["Against 9 binding energies of H, O and small molecules on Ru, Rh and Ir, derived from measurements, the mean absolute error was 0.33 eV (29% of the mean size) in rev-vdW-DF2, 0.49 (43%) in r²SCAN+rVV10, 0.33 (29%) in optB88-vdW and 0.29 (25%) in RPBE. In rev-vdW-DF2, all of them were too strong. RPBE's error is mostly that of NH₃ and two alkanes, which it binds too weakly or not at all. In rev-vdW-DF2, 7 differences between them of over 0.2 eV (0.61 on average) were 25% off, and 100% had the right sign. So rev-vdW-DF2 missed our pass mark (0.2 eV and 25%, with differences under 50% off and 85% right in sign). Trends between faces are barely tested. No measured case had a halogen, a precursor or a large ligand, or was on Mo or a compound.", "In all 26 whole reactions that were checked against tabulated enthalpies (of metal halides, carbonyls and RuO₄), all four methods put the way from the gaseous precursor to the film too far uphill, by a mean 1.6 to 1.9 eV a molecule (47% to 57% of the mean size). Their spread doesn't show this error, and how it's shared among the steps is unknown.", "That check is of clean faces. Among spectators only two values were checked, water's binding among O on Ru and CO's barrier to burning among O on Rh (with 0.44 of a layer, against the measured 0.5), and the mean absolute error was 0.18 eV (20% of the mean size) in rev-vdW-DF2, 0.33 (37%) in r²SCAN+rVV10, 0.18 (21%) in optB88-vdW and 0.27 (30%) in RPBE. These are too few for a pass.", "A lower arrangement may exist. A fragment that is no step's reactant has seldom had such a start.", "Of 161 random states and tops on covered faces, a search twice as long from another seed found one lower by over 0.1 eV for 29 (18%), by 1.12 eV at most, and only a higher one for 25. It found one for 1 of the 2 that had none.", "In 14 random cases with no spin in the narrower cells, VASP's r²SCAN+rVV10 gave the saddles' heights over their two ends within 0.008 eV of this program's on average (1.0% of their mean size), and 0.04 eV at worst."], "search": "The learned potential PET-MAD relaxed 56 starts, and then 32 changes to the lowest. The starts brought the free molecule down onto the layer or into a hole in it, or took its poses from the clean face, so a lower form may lie behind a barrier. Another learned potential relaxed the lowest again. DFT relaxed 6 of the proposed structures.", "reaction": "NiCp(NO)(g) → NiCp(NO)*", "its_energy_eV": {"covered": {"rev-vdW-DF2": -0.54, "r²SCAN+rVV10": -0.69, "optB88-vdW": -0.6, "RPBE": 0.99, "range": "1.68 eV, 238% of their mean size (0.15 eV without RPBE)", "signs": "differ, but only by RPBE's"}, "clean": {"rev-vdW-DF2": -1.54, "r²SCAN+rVV10": -1.83, "optB88-vdW": -1.71, "RPBE": -0.19}}, "rise_from_the_clean_face_eV": {"rev-vdW-DF2": 1.0, "r²SCAN+rVV10": 1.15, "optB88-vdW": 1.11, "RPBE": 1.18, "range": "0.18 eV, 16% of their mean size (0.15 eV without RPBE)", "signs": "agree"}, "entrance": "PET-MAD pressed the molecule through the layer onto the slab and lifted it off in several ways, and DFT relaxed only the highest point of the lowest one or two, with the height of its centre held and springs that keep its bonds from stretching far, which can raise it. A point whose layer then moved by over 0.8 Å is passed over, so the easiest way in may be lower. It lay 3.2 Å from the slab, and at -0.32 eV against the free molecule in rev-vdW-DF2. So no clear barrier over the gas was seen, but the potential may hide one further in. The layer moved by up to 0.4 Å in that relaxation, so a point further in may lie higher.", "in_rev-vdW-DF2": {"bonded": "Ni to 1 Si; N to 1 Ni and 1 Si; O to 1 Si", "bonded_on_the_clean_face": "Ni to 1 Si; N to 1 Ni and 1 Si; O to 1 Si", "bonds_to_the_slab_Å": {"Ni1–Si(s)": [2.19], "N12–Si(s)": [1.81], "N12–Ni(s)": [2.02], "O13–Si(s)": [1.72]}, "own_bonds_Å": {"Ni1–C2": 2.14, "Ni1–C4": 2.05, "C2–C4": 1.44, "Ni1–C6": 2.12, "C4–C6": 1.44, "Ni1–C8": 2.17, "C6–C8": 1.41, "Ni1–C10": 2.16, "C2–C10": 1.41, "C8–C10": 1.44, "Ni1–N12": 1.87, "N12–O13": 1.51}, "bader_charge_e": -1.76, "bader_charges_e": {"Ni1": 0.38, "C2": -0.09, "C4": -0.13, "C6": -0.09, "C8": -0.1, "C10": -0.09, "N12": -0.95, "O13": -0.96}, "work_function_eV": {"the_layer_alone": 4.84, "with_it": 4.44}, "to_the_nearest_spectators_Å": ["O13–H(l) 2.35", "H5–H(l) 2.48", "H7–H(l) 2.57"], "structure_Å": "Ni1 0.00 0.00 1.94; C2 -1.23 0.49 3.62; H3 -2.31 0.39 3.64; C4 -0.49 1.61 3.10; H5 -0.93 2.53 2.71; C6 0.91 1.36 3.29; H7 1.72 2.03 3.00; C8 1.04 0.07 3.84; H9 1.98 -0.45 4.06; C10 -0.28 -0.47 4.03; H11 -0.51 -1.47 4.40; N12 0.14 -1.64 1.06; O13 -0.95 -2.59 1.49; Si(s) -0.37 0.92 -0.02; Ni(s) -0.36 -1.36 -0.88; Si(s) 1.57 -2.37 0.23; Si(s) -2.07 -2.59 0.17; H(l) -2.53 -4.16 0.75; H(l) -2.30 4.21 1.52; H(l) 1.48 4.09 1.49"}, "run_times": ["a search for a fragment's layers with the learned potential PET-MAD (135 atoms): 2,853 s on 16 vCPUs (AMD EPYC).", "anneals by molecular dynamics, and relaxations with a learned potential, and not DFT (117 atoms): 87 s on one shared H100.", "relaxations with a learned potential, and not DFT, 2 runs (117 to 130 atoms): 1 to 2 s each on one shared H100.", "rev-vdW-DF2 relaxation of a slab in our DFT code, 11 runs (117 to 130 atoms): 74 to 769 s each on 16 vCPUs (AMD EPYC, Intel Xeon).", "rev-vdW-DF2 single point on a slab in our DFT code, with a search for lower electronic states, 5 runs (117 to 130 atoms): 95 to 458 s each on 16 vCPUs (AMD EPYC, Intel Xeon).", "a search for a fragment's poses with the learned potential PET-MAD (121 atoms): 2,072 s on 16 vCPUs (Intel Xeon).", "a search for a fragment's poses among spectators with the learned potential PET-MAD (130 atoms): 1,646 s on 16 vCPUs (Intel Xeon).", "r²SCAN+rVV10 single point on a slab in our DFT code, with a search for lower electronic states, 3 runs (117 to 130 atoms): 309 to 558 s each on 16 vCPUs (Intel Xeon).", "optB88-vdW single point on a slab in our DFT code, with a search for lower electronic states, 3 runs (117 to 130 atoms): 79 to 117 s each on 16 vCPUs (Intel Xeon).", "RPBE single point on a slab in our DFT code, with a search for lower electronic states, 3 runs (117 to 130 atoms): 43 to 85 s each on 16 vCPUs (AMD EPYC, Intel Xeon).", "rev-vdW-DF2 force constants of an adsorbate by finite differences in our DFT code, 3 runs (130 atoms): 682 to 1,082 s each on 16 vCPUs (Intel Xeon).", "rev-vdW-DF2 relaxation with a molecule's height held in our DFT code, with the learned potential PET-MAD choosing the steps, 2 runs (130 atoms): 488 to 530 s each on 16 vCPUs (Intel Xeon)."]}